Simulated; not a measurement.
{"formula": "CaMgSi", "space_group": "Pnma", "property": "sound speeds, the Debye temperature, and rough estimates of the thermal conductivity", "method": {"name": "Christoffel's equation for sound, starting from the crystal as relaxed in vdW-DF2", "program": "VASP 6.6.1", "run_in": "vdW-DF2", "by_quantity": ["Debye temperature, longitudinal speed of sound, transverse speed of sound: vdW-DF2, from the elastic constants"], "in_general": "The elastic constants, from strained cells in the ground state's own method, give the speeds and the Debye temperature. Cahill's model gives the conductivity of a glass, and Slack's formula a rough one for the crystal, with no scattering calculated and the anharmonicity guessed from Poisson's ratio. In our test on 51 measured crystals, with r²SCAN's elastic constants, Slack's was typically off by a factor of 2.6, either way. The ground state's own program gives the stresses. Our own scripts fit the elastic constants to them, and apply the published formulas."}, "values": {"longitudinal_sound_speed_of_a_polycrystal_in_km/s": 6.65, "shear_sound_speed_of_a_polycrystal_in_km/s": 4.13, "Debye_mean_of_the_sound_speeds_in_km/s": 4.54, "highest_sound_speed_in_any_direction_in_km/s": 7.03, "lowest_sound_speed_in_any_direction_in_km/s": 3.81, "acoustic_impedance_of_a_polycrystal_in_MRayl": 14.5, "Debye_temperature_from_the_elastic_constants_in_K": 472, "least_lattice_thermal_conductivity_at_300_K_by_Cahill's_model_in_W/(m_K)": 0.88, "lattice_thermal_conductivity_at_300_K_by_Slack's_formula_in_W/(m_K)": 12.9}, "structure": {"cell": {"a": 7.544, "b": 4.453, "c": 8.382}, "sites": [["Ca", "4c", 0.0211, 0.25, 0.1793], ["Mg", "4c", 0.1425, 0.25, 0.5625], ["Si", "4c", 0.2686, 0.25, 0.8848]], "relaxed_in": "vdW-DF2", "starting_structure": "a measured one from the Crystallography Open Database"}, "notes_on_the_results": {"notes": ["Sound, from the elastic constants by VASP's vdW-DF2: in a polycrystal 6.65 km/s lengthwise and 4.13 in shear, from a bulk modulus of 46.8 GPa, a shear modulus of 37.2 GPa and a density of 2.18 g/cm³. Its acoustic impedance is 14.5 MRayl.", "The three waves' speeds in km/s are 6.75, 4.07 and 4.01 along a; 6.97, 4.41 and 4.07 along b; 6.17, 4.41 and 4.01 along c. Over all directions they range from 3.81 to 7.03.", "Debye temperature: 472 K, from a mean speed of 4.54 km/s, which is over the single crystal's directions and weights the slowest waves most.", "Cahill's model gives 0.88 W/(m K) at 300 K for the conductivity that its lattice would have as a glass, which is roughly the least that it could have.", "Slack's formula gives 13 W/(m K) at 300 K, for 12 atoms in the primitive cell and a Grüneisen parameter of 1.23, which is only guessed from Poisson's ratio, 0.19. No scattering of phonons was calculated."]}, "run_times": {"this_calculation": ["The learned potential PET-OMat, finite-difference Hessian to precondition DFT's relaxation, 6 runs (12 atoms): 8 to 9 s each on 4 vCPUs (Intel Xeon), summing to 49 s.", "VASP, vdW-DF2 relaxation in a fixed cell for the elastic constants, 6 runs (12 atoms, 728 k-points): from 14 min to 26 min (both of those: 2 steps) on 16 vCPUs, summing to 2.1 h.", "Together these used 33 vCPU-hours."]}}